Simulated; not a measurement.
{"formula": "YAu3", "space_group": "Pmmn", "property": "relaxed structure and ground state", "method": {"name": "B3LYP", "program": "dft", "in_general": "The crystal is relaxed with density functional theory in a plane-wave PAW code, using B3LYP, a hybrid functional that was fitted to molecules, with a fifth of exact exchange, with spin. DFT starts from a learned potential's guess (PET-MAD or PET-OMat) where that lies near the starting structure, and from the starting structure too where the guess goes far. A few collinear magnetic orders are tried wherever a moment survives, and the relaxation keeps the starting symmetry unless such an order lowers it. All this is at 0 K, for perfectly ordered crystals, without zero-point energy, spin–orbit coupling, a Hubbard U or long-range dispersion forces. Here r²SCAN relaxes each crystal first and searches its magnetic orders. B3LYP then relaxes it again on a coarser k-mesh, and its energy is corrected to the usual mesh by the change that r²SCAN shows between the two. In HSE06, where we tested it, that leaves an error of about 2 meV per atom in an insulator, and up to 20 in a metal. Where both functionals give a crystal no moments and a gap of over 0.15 eV, and r²SCAN shows that the coarser mesh displaces its structure, that is corrected in the same way."}, "notes": ["B3LYP began from r²SCAN's result, and ran on a coarser k-mesh. Its energy is corrected to the usual mesh by the change that r²SCAN shows between the two, which in a metal leaves it uncertain by 5 to 20 meV per atom."], "structure": {"origin_choice": 2, "cell": {"a": 5.098, "b": 6.509, "c": 5.119}, "sites": [["Y", "2a", 0.25, 0.25, 0.1576], ["Au", "2b", 0.25, 0.75, 0.167], ["Au", "4e", 0.25, 0.5107, 0.6635]], "relaxed_in": "B3LYP", "starting_structure": "a calculated one from the Materials Project", "before_relaxation": {"space_group": "Pmmn", "origin_choice": 2, "cell": {"a": 5, "b": 6.228, "c": 5.103}, "sites": [["Y", "2a", 0.25, 0.25, 0.1555], ["Au", "2b", 0.25, 0.75, 0.1691], ["Au", "4e", 0.25, 0.5077, 0.6614]]}}, "values": {"volume_Å3_per_atom": 21.23, "density_g_per_cm3": 13.29, "formation_energy_eV_per_atom": -0.812, "band_gap_eV": 0.0, "magnetic_order": "none"}, "notes_on_the_results": {"notes": ["Relaxed YAu₃: space group Pmmn, 8 atoms in the primitive cell, 21.23 Å³ per atom, 13.29 g/cm³", "Neighbours: Y has 12 Au at 3.04 to 3.26 Å [anticuboctahedron]. Au1 has 8 Au (2 at 2.98, 2 at 3.01 and 4 at 3.18 Å) and 4 Y (2 at 3.04 and 2 at 3.26 Å) [anticuboctahedron]. Au2 has 8 Au at 2.98 to 3.39 Å and 4 Y (1 at 3.05, 1 at 3.10 and 2 at 3.12 Å) [anticuboctahedron].", "Formation energy: −0.812 eV per atom, from hcp Y (space group P6_3/mmc, antiferromagnetic in the lowest state that our search found in B3LYP, unlike the real metal) and fcc Au (space group Fm-3m).", "Magnetism: no moments. No lower state with moments came from a search in r²SCAN.", "r²SCAN had relaxed the crystal to 19.83 Å³ per atom.", "Band gap (B3LYP): none, so it is a metal."]}, "run_times": {"this_calculation": ["r²SCAN single point, 7 runs (8 atoms): from 8 s (200 k-points, light settings) to 21 s (490 k-points) on 4 vCPUs (AMD EPYC), summing to 87 s.", "r²SCAN relaxation, 2 runs (8 atoms, 5 steps): 11 s (240 k-points) and 13 s (560 k-points) on 16 vCPUs (AMD EPYC).", "B3LYP relaxation (8 atoms, 90 k-points, 6 steps): 11 min on 16 vCPUs (Intel Xeon).", "Together these used 3.3 vCPU-hours."]}}